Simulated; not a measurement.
{"formula": "Ag3GeF9", "space_group": "C2/c", "property": "relaxed structure and formation energy", "method": {"name": "r²SCAN", "program": "dft", "known_error": "On oxides and halides in our tests, it missed measured formation enthalpies by 0.07 eV per atom and volumes by 1% on average. Its competing phases and elements may have used one too. Put on one zero, their energies agreed within 0.13 meV per atom in nine of ten, but about one magnetic run in fifty ended in another state."}, "notes": ["The hull is built from a list of measured and predicted phases of these elements, in the same method. Most of those were relaxed by a learned potential and then loosely by DFT, which in a few left the potential's cell as it was.", "In our tests the cohesive energies of 22 transition metals missed by 0.4 eV per atom on average, and a compound carries its elements' errors in proportion.", "A label such as Ag1 counts that element's sites, in the structure's order.", "The formation energy is relative to fcc Ag, diamond Ge and F₂ molecules.", "Our list of phases has no other structure of this formula, so none was compared.", "Its gap is called direct or indirect in the zone of the magnetic cell, which is twice as large as the crystal's primitive cell and folds its bands.", "r²SCAN can choose the wrong magnetic order, or give one to a crystal that really has none."], "caution": "Some of these results are doubtful; see the notes after them.", "structure": {"cell": {"a": 12.953, "b": 6.05, "c": 9.912, "beta": 99.23}, "sites": [["Ag", "4e", 0, 0.449, 0.25], ["Ag", "8f", 0.1931, 0.1129, 0.8158], ["Ge", "4a", 0, 0, 0], ["F", "4c", 0.25, 0.25, 0], ["F", "8f", 0.0435, 0.2169, 0.8951], ["F", "8f", 0.0822, 0.1914, 0.4307], ["F", "8f", 0.1047, 0.0633, 0.1394], ["F", "8f", 0.1622, 0.5049, 0.2245]], "relaxed_in": "r²SCAN", "before_relaxation": {"source": "a calculated one from the Alexandria database", "space_group": "C2/c", "cell": {"a": 13.243, "b": 6.303, "c": 10.087, "beta": 99.28}, "sites": [["Ag", "4e", 0, 0.4676, 0.25], ["Ag", "8f", 0.1957, 0.1231, 0.8143], ["Ge", "4a", 0, 0, 0], ["F", "4c", 0.25, 0.25, 0], ["F", "8f", 0.0455, 0.2113, 0.8955], ["F", "8f", 0.0688, 0.1945, 0.4169], ["F", "8f", 0.1136, 0.0351, 0.1303], ["F", "8f", 0.1591, 0.4992, 0.2221]]}}, "values": {"formation_energy_eV_per_atom": -1.794, "energy_above_hull_meV_per_atom": 37, "cohesive_energy_eV_per_atom": 3.36, "band_gap_eV": 0.31, "gap_is_direct": false, "least_direct_gap_eV": 0.37, "density_g_per_cm3": 4.91, "volume_Å3_per_atom": 14.74, "magnetic_order": "antiferromagnetic", "kind_of_order_is_decided_in_this_method": true, "net_moment_μB_per_formula_unit": 0.0, "dimensions_of_bonding": 3, "is_polar": false, "nearest_neighbours_Å": {"Ge–F": 1.78, "Ag–F": 2.03}, "neighbours": {"Ag1": "6 F (2 at 2.18, 2 at 2.48 and 2 at 2.49 Å, the nearest two 162° apart) [AgF₆ octahedron, uneven bonds, angles 72 to 109°]", "Ag2": "6 F at 2.03 to 2.70 Å", "Ge": "6 F (2 at 1.78 and 4 at 1.82 Å) [GeF₆ octahedron]", "F1": "2 Ag at 2.03 Å (180° apart)", "F2 and F3": "1 Ge at 1.78 to 1.82 Å and 2 Ag at 2.29 to 2.70 Å", "F4": "1 Ge at 1.82 Å and 1 Ag at 2.20 Å (Ge–F–Ag 137°)", "F5": "3 Ag (1 at 2.10, 1 at 2.18 and 1 at 2.49 Å, the nearest two 151° apart)"}, "shortest_distances_of_other_pairs_Å": {"Ag–Ge": 3.39, "Ag–Ag": 3.63}, "lowest_mixture_of_other_formulas": [{"formula": "AgF2", "space_group": "Pbca", "share_of_atoms": 0.346, "formation_energy_eV_per_atom": -1.328, "structure_is_from": "the Materials Project"}, {"formula": "Ag2GeF6", "space_group": "P2_1/c", "share_of_atoms": 0.346, "formation_energy_eV_per_atom": -2.054, "structure_is_from": "Alexandria"}, {"formula": "AgGeF6", "space_group": "P-1", "share_of_atoms": 0.308, "formation_energy_eV_per_atom": -2.146, "structure_is_by_analogy": true}], "energy_above_that_mixture_meV_per_atom": 37}, "notes_on_the_results": {"notes": ["DFT reaches this structure both by itself and after a learned potential has taken the relaxation's first steps. No distortion of lower symmetry was looked for, except any that an order of spins or orbitals brings, so the crystal may be unstable against one.", "Through its 6 F, Ag1 shares edges with 2 Ag, and corners with 4 Ag (Ag–F–Ag 109 to 151°) and 4 Ge. Through its 6 F, Ag2 shares edges with 1 Ag and 1 Ge, and corners with 5 Ag (Ag–F–Ag 107 to 180°) and 1 Ge. Through its 6 F, Ge shares edges with 2 Ag, and corners with 6 Ag.", "Against the structure on which the magnetic orders were first compared, the lowest one's relaxation strains the crystal by up to 1.1% and shifts atoms by up to 0.15 Å.", "Without a U, the gap in r²SCAN of a compound with moments on an open d shell can be several times too narrow."]}, "run_times": {"relaxation_and_ground_state": ["The learned potential PET-MAD, first guess at the structure, which DFT may not use (26 atoms): 15 s on 4 vCPUs (AMD EPYC).", "r²SCAN single point, 25 runs: from 11 s (26 atoms, 100 k-points, light settings) to 77 s (52 atoms, 120 k-points, spin-polarised) on 16 vCPUs (AMD EPYC), summing to 15 min.", "r²SCAN relaxation, 3 runs (spin-polarised): from 30 s (26 atoms, 36 k-points, 7 steps) to 2.5 min (52 atoms, 60 k-points, 8 steps) on 16 vCPUs (AMD EPYC), summing to 4.0 min.", "r²SCAN single point, 2 runs (26 atoms, 100 k-points, spin-polarised, light settings): 2.7 to 9.2 min each on 16 vCPUs (AMD EPYC).", "r²SCAN single point with band energies, 2 runs (52 atoms, 120 k-points, spin-polarised): 86 s (bands at 32 k-points) and 2.4 min (bands at 70 k-points) on 16 vCPUs (AMD EPYC).", "Together these used 9.2 vCPU-hours."]}}